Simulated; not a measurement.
{"formula": "BiGaTeO6", "space_group": "P312", "property": "orbital make-up of the electronic states", "method": {"name": "r²SCAN, with Löwdin's projections of the states", "program": "our DFT code", "known_error": "In our tests on 61 crystals, our DFT code and VASP agreed within 0.05 eV on a centre and 1 point on a share nine times in ten, but another choice of orbitals often changes a share by 10 to 60% of itself, and typically moves a centre by 0.1 eV, or by 0.3 for an early metal's d and 0.7 for a metal's p."}, "notes": ["Our DFT code projects the states on free atoms' orbitals, made orthogonal by Löwdin's method, and our own script averages over energy, so counts and shares are approximate.", "A shell's centre is the mean energy of the middle 80% of its filled states, over all its element's atoms, and its marks are the means around their 10% and 90% points. Its count includes its share of the bonds, so a formally empty shell has one too.", "What a shell has below the lowest energy that is counted, as in the 2s bands of N, O and F, is left out, so its count can be short.", "Energies are from the valence-band top, and states are counted down to −12 eV, or −17 for Bi 6s, Ga 4s and Te 5s. A shell may have gaps between its marks, so its centre is a mean and needn't be a level. Weight in a distant band can pull a mark far out, and the centre too.", "The shares of the highest filled and the lowest empty state are means over any states that are degenerate with them. Those within 0.3 eV can differ, since a flatter band nearby can outweigh that state.", "The rest of the states lies in shells that aren't named, such as most elements' outer s, or in no orbital, as between the atoms.", "These states are calculated without spin–orbit coupling, which would split Bi 6p and Te 5p.", "The remaining notes are on the crystal's structure and ground state.", "With spin–orbit coupling a gap in r²SCAN is usually too narrow, so it needn't be nearer the real one than the gap without."], "values": {"filled_shells": {"Bi 6s": {"electrons_per_atom": 1.9, "centre_eV": -8.33, "lower_mark_eV": -10.7, "upper_mark_eV": -0.9}, "Bi 6p": {"electrons_per_atom": 1.2, "centre_eV": -4.35, "lower_mark_eV": -6.7, "upper_mark_eV": -2.5}, "Ga 4s": {"electrons_per_atom": 0.5, "centre_eV": -6.46, "lower_mark_eV": -9.0, "upper_mark_eV": -5.1}, "Ga 4p": {"electrons_per_atom": 0.7, "centre_eV": -4.41, "lower_mark_eV": -6.4, "upper_mark_eV": -2.6}, "Te 5s": {"electrons_per_atom": 0.7, "centre_eV": -10.03, "lower_mark_eV": -11.0, "upper_mark_eV": -8.4}, "Te 5p": {"electrons_per_atom": 1.3, "centre_eV": -5.86, "lower_mark_eV": -6.5, "upper_mark_eV": -4.1}, "O 2p": {"electrons_per_atom": 5.0, "centre_eV": -3.15, "lower_mark_eV": -6.6, "upper_mark_eV": -1.3}}, "shares_within_0.3_eV_of_the_valence_band_top_percent": {"O 2p": 78, "Bi 6s": 17, "Bi 6p": 1, "the rest": 3}, "shares_within_0.3_eV_of_the_conduction_band_bottom_percent": {"O 2p": 33, "Bi 6p": 29, "Te 5s": 22, "Ga 4s": 2, "Ga 4p": 1, "the rest": 13}, "shares_of_the_highest_filled_state_percent": {"O 2p": 79, "Bi 6s": 18, "the rest": 2}, "shares_of_the_lowest_empty_state_percent": {"Bi 6p": 29, "O 2p": 27, "Te 5s": 20, "Ga 4s": 6, "the rest": 18}}, "structure": {"cell": {"a": 5.163, "c": 5.009}, "sites": [["Bi", "1a", 0, 0, 0], ["Ga", "1d", "1/3", "2/3", 0.5], ["Te", "1f", "2/3", "1/3", 0.5], ["O", "6l", 0.3741, 0.0074, 0.2854]], "relaxed_in": "r²SCAN", "starting_structure": "a calculated one from the Open Quantum Materials Database"}, "ground_state": {"method": "r²SCAN", "program": "our DFT code", "energy_above_hull_meV_per_atom": 0, "magnetic_order": "none"}, "notes_on_the_results": {"notes": ["The remaining notes are on the crystal's structure and ground state.", "Without spin–orbit coupling, a wide gap in r²SCAN of an oxide of Bi is typically within about 10% of the measured edge of absorption."]}, "run_times": {"this_property": ["Our DFT code, r²SCAN single point with density of states (9 atoms, 180 k-points, 1,859-point k-mesh for the density of states): 15 s on 16 vCPUs (Intel Xeon)."]}}